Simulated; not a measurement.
{"formula": "Mg2Sn", "space_group": "Fm-3m", "property": "relaxed structure and ground state", "method": {"name": "r²SCANh", "program": "dft", "in_general": "The crystal is relaxed with density functional theory in a plane-wave PAW code, using r²SCANh, a hybrid of r²SCAN with a tenth of exact exchange, with spin. DFT starts from a learned potential's guess (PET-MAD or PET-OMat) where that lies near the starting structure, and from the starting structure too where the guess goes far. A few collinear magnetic orders are tried wherever a moment survives, and the relaxation keeps the starting symmetry unless such an order lowers it. All this is at 0 K, for perfectly ordered crystals, without zero-point energy, spin–orbit coupling, a Hubbard U or long-range dispersion forces. Here r²SCAN relaxes each crystal first and searches its magnetic orders. r²SCANh then relaxes it again on a coarser k-mesh, and its energy is corrected to the usual mesh by the change that r²SCAN shows between the two. That leaves an error of about 2 meV per atom in an insulator, and up to 20 in a metal. Where both functionals give a crystal no moments and a gap of over 0.15 eV, and r²SCAN shows that the coarser mesh displaces its structure, that is corrected in the same way."}, "values": {"volume_Å3_per_atom": 25.59, "density_g_per_cm3": 3.62, "formation_energy_eV_per_atom": -0.278, "band_gap_eV": 0.52, "least_direct_gap_eV": 2.42, "magnetic_order": "none"}, "structure": {"cell": {"a": 6.746}, "sites": [["Mg", "8c", 0.25, 0.25, 0.25], ["Sn", "4a", 0, 0, 0]], "relaxed_in": "r²SCANh", "starting_structure": "a measured one from the Crystallography Open Database", "before_relaxation": {"space_group": "Fm-3m", "cell": {"a": 6.759}, "sites": [["Mg", "8c", 0.25, 0.25, 0.25], ["Sn", "4a", 0, 0, 0]]}}, "measured": ["Measured at an unlisted temperature: a = 6.759 Å (Brauer and Tiesler, Zeitschrift für anorganische und allgemeine Chemie 262, 319, 1950; COD 1537878). The relaxed volume is 0.6% smaller."], "notes_on_the_results": {"notes": ["Relaxed Mg₂Sn: space group Fm-3m, 3 atoms in the primitive cell, 25.59 Å³ per atom, 3.62 g/cm³", "Neighbours: Mg has 4 Sn at 2.92 Å and 6 Mg at 3.37 Å. Sn has 8 Mg at 2.92 Å [cube].", "Formation energy: −0.278 eV per atom, from hcp Mg (space group P6_3/mmc) and grey Sn (space group Fd-3m).", "Magnetism: no moments.", "r²SCAN had relaxed the crystal to 25.75 Å³ per atom.", "Band gap (r²SCANh): 0.52 eV, indirect, from Γ to X. The least direct gap is 2.42 eV, at Γ. On this structure r²SCAN's gap is 0.21 eV, and its least direct gap is 2.04 eV."]}, "run_times": {"this_calculation": ["r²SCAN single point, 6 runs (3 atoms): from 1 s (6×6×6 k-mesh, light settings) to 2 s (6×6×6 k-mesh, spin-polarised, light settings) on 4 vCPUs, summing to 9 s.", "r²SCAN relaxation (3 atoms, 6×6×6 k-mesh, 3 steps): 3 s on 4 vCPUs (Intel Xeon).", "r²SCANh relaxation (3 atoms, 5×5×5 k-mesh, 3 steps): 12 s on 16 vCPUs (AMD EPYC).", "r²SCAN single point with band energies, 4 runs (3 atoms, 7×7×7 k-mesh): from 1 s (bands at 18 k-points) to 3 s (bands at 4 k-points) on 4 vCPUs (AMD EPYC), summing to 9 s.", "r²SCANh single point (3 atoms, 6×6×6 k-mesh): 4 s on 16 vCPUs (AMD EPYC).", "r²SCANh single point with band energies (3 atoms, 6×6×6 k-mesh, bands at 2 k-points): 6 s on 16 vCPUs (AMD EPYC).", "Together these used 7.3 vCPU-minutes."]}}